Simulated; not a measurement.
{"formula": "Nb4SiSe8", "space_group": "R3m", "property": "band gap", "method": {"name": "HSE06, without phonons or spin–orbit coupling", "program": "dft", "known_error": "In our one test on a magnet of a 4d or 5d metal HSE06's gap was about 2 eV wider than the measured one, and in 44 magnetic insulators of 3d metals it missed by 0.7 eV on average."}, "notes": ["Whether the gap is direct is judged in the zone of the magnetic cell, which is twice as large as the crystal's primitive cell and folds its bands.", "An atomic sphere holds only a third to three quarters of a 4d or 5d ion's spin.", "The remaining notes are on the crystal's structure and ground state.", "r²SCAN can choose the wrong magnetic order, or give one to a crystal that really has none."], "caution": "Some of these results are doubtful; see the notes after them.", "structure": {"cell": {"a": 7.468, "c": 17.825}, "sites": [["Nb", "3a", 0, 0, 0], ["Nb", "9b", 0.1397, 0.8603, 0.8764], ["Si", "3a", 0, 0, 0.4119], ["Se", "3a", 0, 0, 0.2792], ["Se", "3a", 0, 0, 0.776], ["Se", "9b", 0.1496, 0.8504, 0.6163], ["Se", "9b", 0.1591, 0.8409, 0.116]], "relaxed_in": "r²SCAN", "starting_structure": "a guess, made by putting other elements into a structure that a learned potential had relaxed, and scaling its cell"}, "values": {"band_gap_eV": 0.84, "gap_type": "direct", "least_direct_gap_eV": 0.84, "sizes_of_the_largest_moments_within_atomic_spheres_μB": {"Nb": 0.47}}, "ground_state": {"method": "r²SCAN", "program": "dft", "energy_above_hull_meV_per_atom": 62, "band_gap_eV": 0.35, "magnetic_order": "antiferromagnetic"}, "notes_on_the_results": {"notes": ["HSE06 can hold up moments and open a false gap in a compound of a 4d or 5d metal that is really a metal, as many ruthenates and molybdates are.", "The remaining notes are on the crystal's structure and ground state.", "The crystal's relaxation began in space group F-43m with 13 atoms in the primitive cell, and didn't keep that symmetry."]}, "run_times": {"this_property": ["HSE06 single point with band energies (26 atoms, 16 k-points, bands at 2 k-points, spin-polarised): 77 s on 32 vCPUs (AMD EPYC).", "PBEsol+U single point (26 atoms, 4 k-points, spin-polarised): 13 s on 4 vCPUs (AMD EPYC).", "HSE06 single point (26 atoms, 16 k-points, spin-polarised): 55 s on 16 vCPUs (AMD EPYC).", "Together these used 57 vCPU-minutes."]}}